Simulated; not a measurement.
{"formula": "FeSn2", "space_group": "I4/mcm", "property": "altermagnetism and spin splitting", "method": {"name": "r²SCAN", "program": "dft", "known_error": "Its classing of a given order agreed with a second analysis for all 137 antiferromagnets in our tests, so it is as sure as the calculated order and structure."}, "notes": ["The values leave out spin–orbit coupling.", "The remaining notes are on the crystal's structure and ground state.", "r²SCAN puts the magnetic metals Cr, Fe and Co too low in energy beside many of their compounds, so one that has been made can seem unstable, most of all where that element is among its competing phases. r²SCAN puts grey tin, the reference for Sn, about 0.1 eV per atom too far below white tin, the metal (against the real difference in Mehl et al., arXiv:2010.07168). So a metal's formation energy can be about 0.1 eV too high for each Sn atom, as our fit to measured intermetallics also finds, with a wide scatter. That changes its energy above the hull only where elemental Sn is a competing phase.", "r²SCAN can give a metal moments that are too large, or that the real one lacks, and can choose the wrong order."], "values": {"is_altermagnet": false, "largest_spin_moment_within_a_sphere_μB": 2.5}, "measured": ["Measured: ordered moment 1.64 μB (C16 (CuAl2 type), for Fe, 5 K).", "Measured: ordered moment 1.7 μB (for Fe, 5 K, magnetic structure in MAGNDATA)."], "structure": {"cell": {"a": 6.589, "c": 5.311}, "sites": [["Fe", "4a", 0, 0, 0.25], ["Sn", "8h", 0.1611, 0.6611, 0]], "relaxed_in": "r²SCAN", "starting_structure": "a measured one from the Crystallography Open Database"}, "ground_state": {"method": "r²SCAN", "program": "dft", "energy_above_hull_meV_per_atom": 124, "magnetic_order": "antiferromagnetic"}, "notes_on_the_results": {"notes": ["In the calculated order, spins are parallel out to 2.66 Å, and opposed in all of the Fe–Fe pairs at 4.66 Å and in none at 5.31 Å. The real crystal's pattern can be another.", "It isn't an altermagnet, since a translation takes one spin's atoms to the other's, which makes the two spins' bands the same at every k-point. None of the orders that were searched is one."]}}